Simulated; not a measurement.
{"formula": "CaCoAs2", "space_group": "P4/nmm", "property": "altermagnetism and spin splitting", "method": {"name": "r²SCAN", "program": "dft", "known_error": "Its classing of a given order agreed with a second analysis for all 137 antiferromagnets in our tests, so it is as sure as the calculated order and structure."}, "notes": ["In the calculated order, spins are opposed in half of the Co–Co pairs at 2.76 Å and in all at 3.91 Å. The real crystal's pattern can be another.", "The remaining notes are on the crystal's structure and ground state.", "r²SCAN puts the magnetic metals Cr, Fe and Co too low in energy beside many of their compounds, so one that has been made can seem unstable, most of all where that element is among its competing phases.", "r²SCAN can give a metal moments that are too large, or that the real one lacks, and can choose the wrong order."], "caution": "The crystal's structure or ground state is in some doubt; see the notes after the results.", "structure": {"origin_choice": 2, "cell": {"a": 3.905, "c": 9.971}, "sites": [["Ca", "2c", 0.25, 0.25, 0.2655], ["Co", "2a", 0.75, 0.25, 0], ["As", "2b", 0.75, 0.25, 0.5], ["As", "2c", 0.25, 0.25, 0.8736]], "relaxed_in": "r²SCAN", "starting_structure": "a calculated one from the Alexandria database"}, "values": {"is_altermagnet": false, "largest_spin_moment_within_a_sphere_μB": 1.02}, "ground_state": {"method": "r²SCAN", "program": "dft", "energy_above_hull_meV_per_atom": 58, "magnetic_order": "antiferromagnetic"}, "notes_on_the_results": {"notes": ["It isn't an altermagnet, since a translation takes one spin's atoms to the other's, which makes the two spins' bands the same at every k-point. None of the orders that were searched is one.", "The remaining notes are on the crystal's structure and ground state.", "In its magnetic order, a distortion strains the crystal by up to 1.2%, which is averaged out in the structure that is given."]}}